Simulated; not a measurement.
{"formula": "ScTiC2", "space_group": "P6_3/mmc", "property": "optical response and colour of a metal", "method": {"name": "r²SCAN", "program": "dft", "known_error": "In our tests on 21 metals, its reflectance near 633 nm missed the measured one by 4 percentage points in the median, but by 19 to 28 in copper, TiN and AuAl₂, and in an earlier test by 38 in VN."}, "notes": ["The spectrum is that of independent particles, without local fields or spin–orbit coupling. The free electrons' damping isn't calculated, but taken as 0.1 eV. The transitions between bands are smeared by 0.1 eV, and their lifetimes, which would smooth peaks and dips, are left out.", "A reflectance is a flat surface's at normal incidence, and the colour is that of its mirror reflection in daylight. They and ε are means over polarisations. The film is free-standing and has that mean ε, and the sunlight is AM1.5G. The sphere is far smaller than the wavelength, and a value for a range is a mean over photon energy. The dip is the lowest clear local minimum from 390 to 750 nm, and its place is only rough.", "The lowest plasmon is taken as the first energy at which ε₁ rises through zero with an ε₂ under 2, or under 5 if that zero is sharp. The strongest peak of energy loss can lie far higher."], "structure": {"cell": {"a": 3.378, "c": 9.196}, "sites": [["Sc", "2a", 0, 0, 0], ["Ti", "2c", "1/3", "2/3", 0.25], ["C", "4f", "1/3", "2/3", 0.6594]], "relaxed_in": "r²SCAN", "starting_structure": "a calculated one from the Alexandria database"}, "values": {"unscreened_plasma_energy_of_free_electrons_eV": 3.92, "least_unscreened_plasma_energy_over_polarisations_eV": 3.5, "polarisation_of_plasmon_and_onset": "along c", "lowest_plasmon_eV": 1.15, "interband_onset_eV": 0.52, "width_of_clear_window_above_plasmon_eV": 0.0, "reflectance_percent": {"450 nm": 32, "550 nm": 41, "633 nm": 44, "650 nm": 43}, "permittivity_at_633_nm": {"ε1": 7.5, "ε2": 14}, "dip_in_reflectance": {"wavelength_nm": 420, "reflectance_percent": 30}, "interband_ε2": {"0.5 eV": 11, "0.75 eV": 8.2, "1 eV": 6.2, "1.25 eV": 5.1, "1.5 eV": 6.8, "2 eV": 13, "3 eV": 7.1, "5 eV": 9.1}, "colour_CIELAB": {"L*": 70, "a*": -2, "b*": 10, "C*": 10}, "sunlight_absorbed_by_an_opaque_piece_percent": 59, "daylight_through_a_10_nm_film_percent": 35, "width_of_hyperbolic_range_eV": 0.0, "absorption_of_a_small_sphere_in_water_um2_per_um3": {"400 to 700 nm": 15, "700 to 1350 nm": 8.4}, "mean_interband_ε2_from_800_to_2500_nm": 7.0}, "ground_state": {"method": "r²SCAN", "program": "dft", "energy_above_hull_meV_per_atom": 55, "magnetic_order": "none"}, "notes_on_the_results": {"notes": ["The free electrons' plasma energy is 3.92 eV (3.5 across c and 4.6 along c). The plasmon is given for light polarised along c, where the crystal conducts best. With the transitions between bands, the lowest plasmon lies at 1.15 eV, where that polarisation's ε₁ rises through zero and ε₂, with the free electrons' part, is 4.3. With such a loss a zero counts only if its width is under a fifth of its energy, and this one's width is 0.20 eV, which depends on the assumed damping. By axis, the lowest plasmons are: none under 8 eV (a zero at 1.05 eV is too damped) across c and 1.15 eV along c.", "Up to 8 eV, the mean ε₂ of the transitions between bands has local peaks of 14 at 2.0 eV, 11 at 4.2 eV and 11 at 6.4 eV. For light polarised along c, the ε₂ of the transitions between bands first reaches 1 at 0.52 eV. It is over 1 at the plasmon, so no clear window, in which it would stay under 1, opens there.", "At 633 nm, by axis, ε is 11 + 11i across c and −0.35 + 20i along c. Depending on the polarisation, it reflects 39% across c and 54% along c, a contrast of 15 points.", "Between 0.5 and 5 eV, a small sphere of it in water absorbs with its most prominent peak at 1.08 eV, where its cross-section for each volume is 15 μm² per μm³ and ε is −2.7 + 5.0i for the polarisation that absorbs most. By 5 eV that cross-section has risen further, to 40. The sphere's plasmon needs ε₁ near −3.5 and a small ε₂.", "From 6.48 eV to 7.14 eV, ε₁ is negative for one polarisation and positive for another, and that is the widest of several such stretches. But to count as hyperbolic it has to be larger in size than ε₂ in both, and no such range is 0.05 eV wide. Within that stretch it comes nearest at 6.94 eV, where ε is −2.2 + 9.7i across c and 1.9 + 7.9i along c."]}, "run_times": {"this_property": ["r²SCAN single point with independent-particle optics (8 atoms, 845 k-points, 83 bands, k·p interpolation between the k-points): 37 s on 4 vCPUs (AMD EPYC)."]}}